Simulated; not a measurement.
{"formula": "PS2", "space_group": "C2", "property": "one free layer's structure and bands, and the energy to peel it off the crystal", "method": {"name": "r²SCAN+rVV10, with HSE06 for the gap that is marked so", "program": "dft", "known_error": "In our tests its exfoliation energies lay within the wide scatter of measurements for three crystals and 35% under the one measurement for a fourth, the gaps of 11 monolayers were on average a fifth narrower than tunnelling spectra give on a substrate (which itself narrows them), and the ionisation energies of three dichalcogenides were within 0.15 eV of the usual values on a substrate, so that with the narrow gaps their affinities came out 0.4 to 0.6 eV too large, while wide-gap BN's ionisation energy was 1.5 eV too small. Those tests were all without HSE06."}, "notes": ["Here k is in the reciprocal vectors of the layer's cell.", "The layer's values leave out spin–orbit coupling.", "The shortest contact between the crystal's layers is S–S.", "The layer was relaxed with about 14 Å of vacuum between its images, keeping its symmetry, and wasn't tested for distortions or unstable vibrations. Its cell is converged to about 0.3% by its stress, with any steps made between relaxations in fixed cells.", "The space group and the ground state are the bulk crystal's, as are the sizes of the errors in the later notes, though their warnings about the method hold for the layer too.", "The remaining notes are on the crystal's structure and ground state.", "The gap in r²SCAN+rVV10 is typically 20 to 30% too narrow, by our tests."], "caution": "Some of these results are doubtful; see the notes after them.", "values": {"exfoliation_energy_meV_per_Å2": 15.2, "exfoliation_energy_meV_per_atom": 73, "layer_band_gap_eV": 2.49, "layer_gap_is_direct": false, "layer_least_direct_gap_eV": 2.79, "layer_valence_top_at": "a point near k = (0.23, 0.38)", "layer_conduction_bottom_at": "k = (0, 0.5)", "layer_band_gap_hse06_eV": 3.24, "layer_ionisation_energy_eV": 6.02, "layer_electron_affinity_eV": 3.53, "layer_magnetic_order": "none", "layer_thickness_between_outermost_nuclei_Å": 2.57, "layer_strain_when_freed_percent": {"least": -0.6, "greatest": 0.0}, "layer_spacing_in_the_crystal_Å": 4.76, "shortest_contact_between_layers_Å": 3.29}, "structure": {"free_layer": {"layer_group_in_its_standard_setting": "c211", "cell": {"a": 4.23, "b": 7.14, "gamma": 107.23}, "columns": ["element", "x", "y", "height_Å"], "atoms": [["P", 0.0689, 0.6811, -0.406], ["P", 0.3878, 0.3189, 0.406], ["S", 0.2944, 0.4759, -1.285], ["S", 0.57, 0.1139, -0.684], ["S", 0.4561, 0.8861, 0.684], ["S", 0.8186, 0.5241, 1.285]], "relaxed_in": "r²SCAN+rVV10"}, "bulk_crystal": {"cell": {"a": 13.718, "b": 4.229, "c": 11.312, "beta": 122.64}, "sites": [["P", "4c", 0.1393, 0, 0.4524], ["P", "4c", 0.1833, 0.8452, 0.0498], ["S", "4c", 0.0302, 0.1299, 0.9337], ["S", "4c", 0.089, 0.2831, 0.5682], ["S", "4c", 0.1748, 0.6759, 0.8668], ["S", "4c", 0.2047, 0.3332, 0.3662]], "relaxed_in": "r²SCAN+rVV10", "starting_structure": "a calculated one from the Alexandria database"}}, "ground_state": {"method": "r²SCAN+rVV10", "program": "dft", "energy_above_hull_meV_per_atom": 98, "magnetic_order": "none"}, "notes_on_the_results": {"notes": ["Where the edges lie is less sure than the gap, since other valleys may come close.", "In HSE06, by the DFT code, at the same positions and without spin–orbit coupling, the layer's gap is 3.24 eV, indirect by 0.31 eV. The crystal's gap in HSE06 is 2.75 eV."]}, "run_times": {"this_property": ["r²SCAN+rVV10 single point, 4 runs: from 9 s (6 atoms, 36 k-points, cell with vacuum) to 17 s (12 atoms, 108 k-points) on 4 vCPUs (AMD EPYC), summing to 44 s.", "r²SCAN+rVV10 single point, 5 runs (12 atoms, 108 k-points): 6 to 8 s each on 16 vCPUs (AMD EPYC), summing to 36 s.", "r²SCAN+rVV10 relaxation in a fixed cell, 8 runs (6 atoms, 36 k-points, cell with vacuum): from 6 s to 9 s (both of those: 5 steps) on 16 vCPUs (AMD EPYC), summing to 61 s.", "r²SCAN+rVV10 single point with band energies (6 atoms, 36 k-points, bands at 50 k-points, cell with vacuum): 8 s on 16 vCPUs (AMD EPYC).", "r²SCAN+rVV10 single point with band energies (6 atoms, 36 k-points, bands at 36 k-points, cell with vacuum): 19 s on 4 vCPUs (AMD EPYC).", "HSE06 single point with band energies, 2 runs: 14 s (6 atoms, 24 k-points, bands at 2 k-points, cell with vacuum) and 18 s (12 atoms, 36 k-points, bands at 3 k-points) on 16 vCPUs (AMD EPYC).", "Together these used 41 vCPU-minutes."]}}